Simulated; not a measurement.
{"material": "amorphous C₉₃H₇ at 2.375 g/cm³", "family": "covalent amorphous films", "design": {"base": "C", "second": "H", "second_percent": 7, "third": null, "third_percent": 0, "fourth": null, "fourth_percent": 0, "packing": 71}, "nominal_atomic_percent": {"C": 93.0, "H": 7.0}, "method": "One cell of this glass, which learned potentials quenched from the melt and DFT then relaxed. One cell's values scatter about the glass's. Springs hindered gas molecules from forming while it was hot, and where there is Si they also hinder any O from bonding to C or H. The density is an input. So fast a quench leaves far more dangling bonds than a real film has, and the composition may really crystallise or unmix. VASP then calculated the cells in r²SCAN+rVV10 at one k-point, without spin. A cell counts as relaxed if no force is over 0.15 eV/Å. A learned potential proposes how the ions follow a strain or a field, and directions in which it slides are pinned. That can leave one cell's modulus a fifth too high. The moduli are Voigt's averages, an upper bound. Neighbours are counted within 0.4 Å of the sum of their covalent radii but not across four-membered rings, and their means are over the atoms other than hydrogen. The mean bond length averages each kind of bond's median, and leaves out bonds to hydrogen. The formation energy is from the elements' crystals and molecules, whose runs had their own cutoff and k-meshes, with no correction. The electrons' responses are plain r²SCAN's. The spectrum is of independent electrons on a finer mesh, with the empty bands raised by HSE06's shift. The index is at 633 nm, from ε∞ in a finite field, with that spectrum's dispersion. A defect's absorption can pull a cell's index below √ε∞.", "check_against_measurements": {"summary": "Against measurements on deposited films, at their measured densities, this method's mean error, and its root-mean-square error in a change, were: Young's modulus 15% high and 31% (9 cases, and 4 with no value); index 31% high and 76% (10 cases, and 7 with no value); dielectric constant κ 4% low and 23% (13 cases, and 1 with no value). Over amorphous materials of all sorts, they were 1% high and 2% for 50 bond lengths, and 1% high and 13% for 53 coordination numbers. The index did no better than predicting no change. No formation energy or thermal conductivity was compared.", "properties": {"Young's modulus": {"bar": "missed, with an error in a change of 31%, against a bar of 22% and 143% for predicting no change", "least_change_taken_as_resolved": "37%"}, "dielectric constant κ": {"bar": "missed, with an error in a change of 23%, against a bar of 15% and 40% for predicting no change", "least_change_taken_as_resolved": "27%"}, "mean bond length": {"bar": "missed, with an error in a change of 2.7% among films, against a bar of 2% and 22% for predicting no change", "least_change_taken_as_resolved": "4%"}, "mean coordination number": {"bar": "missed, with an error in a change of 13% (15% among films), against a bar of 10% and 69% for predicting no change", "least_change_taken_as_resolved": "17%"}}, "failed": {"refractive index": "an error in a change of 76%, against a bar of 3.5% and 18% for predicting no change"}}, "atoms_in_the_cell": {"C": 99, "H": 8}, "density_g_per_cm3": 2.375, "youngs_modulus_gpa": 341.2, "mean_coordination": 3.313, "mean_bond_length_angstrom": 1.49, "formation_energy_ev_per_atom": 0.555, "pressure_gpa": -4.222, "bulk_modulus_gpa": 198.339, "shear_modulus_gpa": 140.61, "hse06_gap_between_levels_at_gamma_ev": 0.229, "failures": ["It gave no response to a field. Its gap in r²SCAN is under 0.25 eV, which is too narrow for a finite field."], "structure_from_the_learned_potential": {"cubic_cell_side_angstrom": 9.424, "positions_angstrom": {"C": [[0.949, 5.066, 0.8], [7.185, 7.792, 7.481], [0.038, 1.243, 5.723], [8.242, 8.339, 0.941], [8.036, 0.31, 0.932], [2.561, 6.133, 5.666], [2.011, 4.574, 3.911], [6.578, 3.846, 7.187], [3.821, 4.732, 2.375], [0.676, 2.532, 7.757], [4.212, 5.298, 8.306], [0.043, 8.689, 7.185], [1.135, 1.651, 0.593], [0.745, 4.459, 4.668], [4.072, 1.324, 5.767], [5.3, 0.811, 5.257], [4.289, 4.387, 4.001], [1.586, 8.403, 8.978], [7.936, 6.057, 1.505], [3.644, 2.015, 9.256], [2.285, 4.378, 2.632], [4.597, 1.656, 8.152], [1.298, 1.654, 6.724], [0.832, 1.87, 1.997], [6.93, 5.745, 8.803], [1.28, 1.287, 3.229], [0.008, 4.825, 7.897], [8.83, 7.42, 9.232], [0.891, 7.329, 0.062], [4.213, 7.491, 7.085], [2.958, 8.42, 1.423], [2.412, 1.135, 9.247], [5.342, 4.148, 6.328], [5.925, 1.157, 8.603], [2.147, 0.229, 3.477], [9.378, 3.236, 4.064], [5.632, 9.161, 6.136], [7.934, 7.59, 3.384], [3.441, 7.216, 5.985], [7.957, 7.366, 1.987], [0.776, 1.993, 4.497], [6.412, 4.324, 8.707], [4.59, 8.902, 6.989], [6.872, 8.51, 6.278], [1.477, 3.909, 6.011], [9.233, 9.083, 5.767], [0.76, 3.786, 7.312], [2.124, 8.905, 4.748], [6.898, 0.49, 3.248], [9.302, 5.077, 9.195], [6.986, 2.464, 1.812], [7.95, 3.432, 1.93], [5.485, 2.73, 1.973], [8.142, 2.209, 5.954], [2.519, 9.112, 0.32], [7.324, 0.997, 1.998], [3.988, 4.278, 7.094], [5.606, 4.292, 4.988], [3.344, 2.278, 5.13], [8.308, 1.238, 9.13], [1.891, 2.493, 5.563], [3.325, 8.195, 4.912], [3.734, 0.706, 7.099], [4.924, 4.183, 9.147], [4.165, 3.11, 8.252], [1.268, 8.984, 7.787], [6.278, 6.782, 8.14], [7.535, 5.119, 3.621], [8.158, 6.332, 4.278], [2.82, 6.93, 1.417], [7.691, 4.896, 2.286], [7.328, 2.45, 7.057], [1.085, 4.201, 1.825], [3.147, 8.937, 2.739], [4.108, 2.419, 1.195], [0.106, 1.894, 9.016], [8.212, 6.029, 0.064], [1.633, 6.39, 0.788], [7.034, 4.067, 4.519], [4.507, 6.946, 3.156], [8.036, 3.156, 4.831], [7.838, 8.839, 5.358], [0.015, 3.164, 2.355], [2.769, 4.698, 6.158], [5.821, 1.185, 3.978], [7.542, 8.792, 3.923], [4.901, 6.564, 7.902], [4.096, 2.895, 4.07], [1.12, 6.76, 5.276], [7.179, 1.554, 8.238], [5.13, 2.249, 3.37], [3.901, 8.129, 3.621], [4.588, 3.834, 1.325], [8.508, 7.917, 7.882], [3.81, 6.241, 2.188], [2.179, 0.727, 7.572], [3.108, 4.96, 4.73], [0.185, 5.902, 4.77], [0.979, 8.252, 5.215]], "H": [[3.4, 2.102, 1.944], [7.604, 6.523, 5.198], [5.852, 0.472, 0.017], [8.786, 5.378, 7.222], [3.211, 5.516, 8.677], [7.057, 3.685, 9.292], [7.32, 4.514, 6.759], [5.204, 6.433, 3.794]]}}, "structure_relaxed_by_dft": {"cubic_cell_side_angstrom": 9.424, "positions_angstrom": {"C": [[0.966, 5.079, 0.791], [7.181, 7.783, 7.505], [0.03, 1.247, 5.714], [8.246, 8.355, 0.959], [8.033, 0.32, 0.935], [2.542, 6.138, 5.687], [2.005, 4.6, 3.919], [6.581, 3.843, 7.189], [3.838, 4.739, 2.386], [0.686, 2.529, 7.756], [4.204, 5.291, 8.318], [0.045, 8.699, 7.188], [1.126, 1.657, 0.575], [0.738, 4.463, 4.671], [4.066, 1.32, 5.752], [5.303, 0.818, 5.244], [4.285, 4.394, 3.99], [1.61, 8.401, 8.968], [7.944, 6.077, 1.512], [3.644, 2.025, 9.246], [2.289, 4.396, 2.636], [4.594, 1.648, 8.139], [1.3, 1.66, 6.723], [0.823, 1.852, 1.988], [6.943, 5.747, 8.816], [1.264, 1.275, 3.228], [0.011, 4.828, 7.897], [8.84, 7.445, 9.246], [0.902, 7.346, 0.062], [4.224, 7.475, 7.093], [2.979, 8.429, 1.416], [2.416, 1.138, 9.228], [5.334, 4.146, 6.325], [5.922, 1.136, 8.578], [2.133, 0.213, 3.491], [9.385, 3.241, 4.057], [5.609, 9.122, 6.087], [7.907, 7.586, 3.41], [3.439, 7.209, 6.004], [7.952, 7.371, 1.997], [0.776, 1.999, 4.496], [6.417, 4.321, 8.704], [4.586, 8.887, 6.971], [6.859, 8.472, 6.261], [1.472, 3.907, 6.01], [9.228, 9.097, 5.766], [0.758, 3.79, 7.311], [2.134, 8.903, 4.779], [6.894, 0.503, 3.249], [9.323, 5.096, 9.198], [6.989, 2.479, 1.821], [7.956, 3.448, 1.933], [5.494, 2.742, 1.977], [8.137, 2.204, 5.936], [2.556, 9.111, 0.299], [7.323, 1.019, 2.01], [3.988, 4.282, 7.092], [5.609, 4.316, 4.986], [3.34, 2.28, 5.128], [8.305, 1.236, 9.123], [1.889, 2.494, 5.561], [3.331, 8.177, 4.914], [3.73, 0.708, 7.088], [4.929, 4.181, 9.146], [4.171, 3.105, 8.248], [1.28, 8.983, 7.769], [6.268, 6.799, 8.186], [7.519, 5.121, 3.616], [8.137, 6.335, 4.297], [2.842, 6.93, 1.41], [7.687, 4.904, 2.288], [7.325, 2.45, 7.048], [1.099, 4.212, 1.823], [3.133, 8.915, 2.742], [4.115, 2.417, 1.194], [0.114, 1.88, 8.998], [8.231, 6.042, 0.067], [1.65, 6.402, 0.791], [7.041, 4.08, 4.528], [4.536, 6.946, 3.154], [8.037, 3.151, 4.822], [7.827, 8.833, 5.368], [0.027, 3.176, 2.352], [2.762, 4.699, 6.161], [5.808, 1.173, 3.969], [7.523, 8.788, 3.932], [4.882, 6.589, 7.971], [4.081, 2.892, 4.059], [1.11, 6.755, 5.296], [7.183, 1.554, 8.235], [5.121, 2.259, 3.376], [3.893, 8.102, 3.628], [4.605, 3.835, 1.327], [8.503, 7.942, 7.896], [3.833, 6.243, 2.182], [2.194, 0.731, 7.558], [3.099, 4.979, 4.734], [0.169, 5.902, 4.789], [0.983, 8.252, 5.231]], "H": [[3.415, 2.079, 1.947], [7.584, 6.511, 5.225], [5.848, 0.405, 9.384], [8.761, 5.366, 7.231], [3.197, 5.474, 8.699], [7.056, 3.678, 9.296], [7.32, 4.512, 6.749], [5.249, 6.435, 3.786]]}}, "run_times": ["melt and quenches on learned NEPs in LAMMPS, and an anneal on PET-MAD-S 1.6, 6 runs (102 to 108 atoms): 3,176 to 4,739 s each on 4 vCPUs (AMD EPYC, Intel Xeon).", "r²SCAN+rVV10 relaxation in VASP, 3 runs (102 to 107 atoms): 244 to 1,289 s each on 16 vCPUs (AMD EPYC, Intel Xeon).", "a step, with no result, 3 runs: 25 to 1,725 s each on 16 vCPUs (AMD EPYC, Intel Xeon).", "r²SCAN+rVV10 elastic constants in VASP, 3 runs (102 to 107 atoms): 353 to 582 s each on 16 vCPUs (AMD EPYC, Intel Xeon).", "HSE06 levels in VASP, 3 runs (102 to 107 atoms): 62 to 289 s each on 16 vCPUs (Intel Xeon).", "r²SCAN optical spectrum in VASP, 3 runs (102 to 107 atoms): 175 to 228 s each on 16 vCPUs (Intel Xeon)."]}